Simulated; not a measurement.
{"formula": "Sc3Ni2Zn9", "space_group": "Immm", "property": "optical response and colour of a metal", "method": {"name": "r²SCAN", "program": "dft", "known_error": "In our tests on 21 metals, its reflectance near 633 nm missed the measured one by 4 percentage points in the median, but by 19 to 28 in copper, TiN and AuAl₂, and in an earlier test by 38 in VN."}, "notes": ["The spectrum is that of independent particles, without local fields or spin–orbit coupling. The free electrons' damping isn't calculated, but taken as 0.1 eV. The transitions between bands are smeared by 0.1 eV, and their lifetimes, which would smooth peaks and dips, are left out.", "A reflectance is a flat surface's at normal incidence, and the colour is that of its mirror reflection in daylight. They and ε are means over polarisations. The film is free-standing and has that mean ε, and the sunlight is AM1.5G. The sphere is far smaller than the wavelength, and a value for a range is a mean over photon energy.", "The lowest plasmon is taken as the first energy at which ε₁ rises through zero with an ε₂ under 2, or under 5 if that zero is sharp. The strongest peak of energy loss can lie far higher. Over 8 eV ε₁ often grazes zero, so the plasmon can be many eV wide, and another zero could have counted. Its energy hasn't been tested against measurement."], "structure": {"cell": {"a": 4.198, "b": 9.111, "c": 11.178}, "sites": [["Sc", "2a", 0, 0, 0], ["Sc", "4i", 0, 0, 0.2977], ["Ni", "4h", 0, 0.153, 0.5], ["Zn", "2d", 0.5, 0, 0.5], ["Zn", "8l", 0, 0.2774, 0.1313], ["Zn", "8l", 0, 0.3644, 0.3582]], "relaxed_in": "r²SCAN", "starting_structure": "a calculated one from the Alexandria database"}, "values": {"unscreened_plasma_energy_of_free_electrons_eV": 4.14, "least_unscreened_plasma_energy_over_polarisations_eV": 3.9, "polarisation_of_plasmon_and_onset": "along a", "lowest_plasmon_eV": 13.34, "interband_onset_eV": null, "reflectance_percent": {"450 nm": 52, "550 nm": 54, "633 nm": 61, "650 nm": 63}, "permittivity_at_633_nm": {"ε1": -7.5, "ε2": 15}, "interband_ε2": {"0.5 eV": 96, "0.75 eV": 56, "1 eV": 39, "1.25 eV": 29, "1.5 eV": 22, "2 eV": 14, "3 eV": 9.5, "5 eV": 9.1}, "plasmonic_quality_−ε1/ε2_at_633_nm": 0.51, "colour_CIELAB": {"L*": 79, "a*": 4, "b*": 3, "C*": 5}, "sunlight_absorbed_by_an_opaque_piece_percent": 35, "daylight_through_a_10_nm_film_percent": 31, "width_of_hyperbolic_range_eV": 0.0, "absorption_of_a_small_sphere_in_water_um2_per_um3": {"400 to 700 nm": 20, "700 to 1350 nm": 4.7}, "mean_interband_ε2_from_800_to_2500_nm": 43}, "ground_state": {"method": "r²SCAN", "program": "dft", "energy_above_hull_meV_per_atom": 34, "magnetic_order": "none"}, "notes_on_the_results": {"notes": ["The free electrons' plasma energy is 4.14 eV (4.5 along a, 3.9 along b and 4.0 along c). The plasmon is given for light polarised along a, where the crystal conducts best. That polarisation's ε₁ first rises through zero at 2.70 eV, but with an ε₂ of 10 that is too damped to count as a plasmon. The lowest zero that is sharp, or has little loss, is the plasmon at 13.34 eV.", "For light polarised along a, the ε₂ of the transitions between bands is already over 1 at 0.3 eV, the lowest energy that is looked at, so no onset is given. A clear window, in which it stays under 1 just above the plasmon, is looked for only where the plasmon lies under 5 eV.", "At 633 nm, by axis, ε is −4.7 + 13i along a, −7.6 + 19i along b and −10 + 12i along c. Depending on the polarisation, it reflects 55% along a, 62% along b and 67% along c, a contrast of 12 points.", "The absorption of a small sphere of it in water has no strong, clear peak between 0.5 and 5 eV, but rises to 59 μm² per μm³ by 5 eV. The sphere's plasmon needs ε₁ near −3.5 and a small ε₂.", "From 2.71 eV to 3.59 eV, ε₁ is negative for one polarisation and positive for another. But to count as hyperbolic it has to be larger in size than ε₂ in both, and no such range is 0.05 eV wide. Within that stretch it comes nearest at 3.28 eV, where ε is 3.9 + 12i along a, −2.6 + 8.4i along b and −2.8 + 8.2i along c."]}, "run_times": {"this_property": ["r²SCAN single point with independent-particle optics (14 atoms, 288 k-points, 72-point k-mesh for the optics, 181 bands, k·p interpolation between the k-points): 2.0 min on 4 vCPUs (AMD EPYC)."]}}